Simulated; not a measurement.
{"material": "amorphous Ti₆₉Nb₂₀Si₆La₅ oxide", "family": "optical oxide films and glasses", "design": {"base": "Ti", "second": "Nb", "second_percent": 20, "third": "La", "third_percent": 5, "fourth": "Si", "fourth_percent": 6}, "nominal_atomic_percent": {"La": 1.63, "Nb": 6.5, "O": 67.48, "Si": 1.95, "Ti": 22.44}, "method": "One cell of this glass, which learned potentials quenched from the melt and DFT then relaxed. One cell's values scatter about the glass's. Springs kept the hot anions from pairing. So fast a quench leaves more disorder than a real glass has, and the composition may really crystallise or unmix. VASP then calculated the cells in r²SCAN+rVV10 at one k-point, without spin. A cell counts as relaxed if no force is over 0.15 eV/Å. A learned potential proposes how the ions follow a strain or a field, and directions in which it slides are pinned. That can leave one cell's modulus a fifth too high. The moduli are Voigt's averages, an upper bound. Neighbours are counted within 1.32 times the cation's usual distance to its three nearest anions, and their means are over the cations. The mean bond length averages each kind of bond's median. The formation energy is from the elements' crystals and molecules, whose runs had their own cutoff and k-meshes, with no correction. The electrons' responses are plain r²SCAN's. The spectrum is of independent electrons on a finer mesh, with the empty bands raised by HSE06's shift. Tauc's line is fitted where α is 30,000 to 200,000 per cm, and no gap is given where it ends well below the cells' lowest transitions. The index is at 633 nm, from ε∞ in a finite field, with that spectrum's dispersion.", "check_against_measurements": {"summary": "Against measurements on dense films and bulk glasses of oxides and oxynitrides, this method's mean error, and its root-mean-square error in a change, were: density 1% low and 5% (45 cases); Young's modulus 18% low and 21% (29 cases); index 1% high and 3% (34 cases); dielectric constant κ 3% low and 37% (76 cases); Tauc gap 13% low and 23% (31 cases, and 1 with no value). Over amorphous materials of all sorts, they were 1% high and 2% for 50 bond lengths, and 1% high and 13% for 53 coordination numbers. No formation energy or thermal conductivity was compared.", "properties": {"density": {"bar": "met", "least_change_taken_as_resolved": "12%"}, "Young's modulus": {"bar": "missed, with an error in a change of 21% (23% among films), against a bar of 11% and 64% for predicting no change", "least_change_taken_as_resolved": "26%"}, "refractive index": {"bar": "missed, with an error in a change of 4.1% among films, against a bar of 3.5% and 19% for predicting no change", "least_change_taken_as_resolved": "7%"}, "dielectric constant κ": {"bar": "missed, with an error in a change of 37% (45% among films), against a bar of 15% and 90% for predicting no change", "least_change_taken_as_resolved": "57%"}, "Tauc gap": {"bar": "missed, with an error in a change of 23%, against a bar of 9% and 39% for predicting no change", "least_change_taken_as_resolved": "26%"}, "mean bond length": {"bar": "missed, with an error in a change of 2.7% among films, against a bar of 2% and 22% for predicting no change", "least_change_taken_as_resolved": "4%"}, "mean coordination number": {"bar": "missed, with an error in a change of 13% (15% among films), against a bar of 10% and 69% for predicting no change", "least_change_taken_as_resolved": "17%"}}}, "atoms_in_the_cell": {"La": 1, "Nb": 7, "O": 69, "Si": 2, "Ti": 23}, "density_g_per_cm3": 4.059, "youngs_modulus_gpa": 96.202, "mean_coordination": 5.545, "mean_bond_length_angstrom": 1.955, "formation_energy_ev_per_atom": -3.178, "static_dielectric_constant": 27.87, "refractive_index": 2.307, "tauc_gap_ev": 4.063, "bulk_modulus_gpa": 75.45, "shear_modulus_gpa": 37.36, "electronic_dielectric_constant": 5.025, "hse06_gap_between_levels_at_gamma_ev": 4.085, "failures": [], "structure_from_the_learned_potential": {"cubic_cell_side_angstrom": 10.754, "positions_angstrom": {"La": [[3.84, 7.604, 10.18]], "Nb": [[3.31, 3.168, 4.347], [7.752, 9.467, 6.583], [10.012, 10.184, 3.637], [6.405, 5.765, 1.503], [2.867, 9.154, 3.723], [9.635, 4.813, 1.96], [1.204, 9.47, 8.378]], "O": [[8.656, 3.166, 1.063], [2.381, 4.114, 1.243], [3.107, 0.887, 0.357], [2.717, 0.193, 4.305], [1.118, 6.519, 5.565], [0.307, 8.107, 7.634], [0.822, 8.999, 4.116], [4.612, 5.853, 1.987], [0.397, 5.793, 2.565], [9.471, 5.364, 6.656], [10.624, 4.647, 0.271], [6.076, 6.579, 10.341], [3.873, 5.075, 9.585], [6.3, 4.247, 0.317], [4.968, 3.717, 7.514], [9.625, 8.819, 2.279], [7.466, 9.932, 1.144], [4.385, 6.387, 5.707], [6.789, 7.71, 1.981], [8.66, 1.059, 10.588], [6.155, 5.855, 7.869], [0.676, 5.72, 8.751], [8.126, 7.857, 7.275], [2.634, 4.774, 3.808], [8.699, 9.748, 4.981], [4.976, 0.145, 7.581], [0.504, 1.401, 10.709], [0.051, 0.172, 8.39], [4.948, 9.597, 0.386], [0.421, 0.217, 2.092], [10.75, 2.98, 2.321], [3.281, 9.78, 9.087], [7.55, 5.012, 2.722], [6.802, 2.301, 3.869], [4.869, 3.974, 4.925], [8.385, 5.876, 9.171], [6.03, 9.116, 5.944], [8.165, 8.536, 9.995], [2.707, 9.563, 1.892], [1.123, 9.313, 10.336], [3.711, 8.756, 5.498], [8.001, 10.508, 8.095], [3.379, 2.173, 6.066], [4.74, 8.387, 3.238], [9.742, 3.162, 8.637], [4.038, 1.992, 8.938], [1.754, 3.279, 9.326], [5.664, 0.049, 3.117], [5.551, 8.393, 8.43], [2.148, 6.469, 0.498], [6.201, 0.785, 9.749], [2.493, 4.79, 7.091], [1.33, 2.673, 4.678], [4.224, 2.245, 2.993], [0.153, 0.576, 4.936], [9.009, 2.22, 5.446], [9.439, 6.936, 4.309], [6.652, 1.642, 6.403], [9.546, 4.266, 3.998], [6.779, 6.486, 5.121], [2.831, 7.683, 7.964], [2.238, 10.265, 6.889], [2.333, 7.282, 3.252], [6.171, 1.856, 1.337], [8.722, 6.34, 1.045], [1.351, 2.082, 7.314], [7.297, 4.125, 5.731], [6.794, 3.066, 9.035], [9.186, 1.069, 3.032]], "Si": [[7.442, 2.554, 5.333], [5.733, 1.64, 2.871]], "Ti": [[4.277, 9.319, 7.319], [0.533, 7.071, 4.016], [5.827, 9.442, 1.919], [1.63, 6.471, 7.312], [5.291, 7.692, 4.899], [1.645, 10.601, 0.767], [7.677, 10.436, 9.97], [5.715, 1.941, 7.95], [0.339, 2.019, 8.884], [7.238, 2.514, 0.065], [1.62, 4.776, 10.517], [2.674, 5.673, 2.186], [10.322, 2.467, 4.178], [1.832, 0.943, 5.784], [8.586, 5.556, 5.086], [7.127, 7.222, 8.833], [8.418, 8.161, 1.121], [2.906, 3.208, 7.771], [5.643, 5.117, 6.126], [5.555, 4.719, 9.258], [10.004, 1.659, 1.303], [4.26, 0.362, 9.893], [9.735, 5.006, 8.421]]}}, "structure_relaxed_by_dft": {"cubic_cell_side_angstrom": 10.766, "positions_angstrom": {"La": [[3.852, 7.613, 10.2]], "Nb": [[3.31, 3.158, 4.34], [7.719, 9.517, 6.597], [10.015, 10.198, 3.658], [6.397, 5.78, 1.515], [2.86, 9.19, 3.734], [9.651, 4.826, 1.949], [1.231, 9.479, 8.4]], "O": [[8.663, 3.197, 1.08], [2.38, 4.114, 1.256], [3.1, 0.91, 0.381], [2.726, 0.213, 4.311], [1.124, 6.532, 5.565], [0.334, 8.116, 7.646], [0.818, 9.017, 4.124], [4.594, 5.905, 1.97], [0.426, 5.798, 2.572], [9.469, 5.366, 6.627], [10.653, 4.661, 0.288], [6.08, 6.581, 10.352], [3.873, 5.049, 9.618], [6.313, 4.254, 0.332], [4.973, 3.7, 7.529], [9.63, 8.822, 2.313], [7.486, 9.946, 1.171], [4.393, 6.393, 5.774], [6.799, 7.721, 1.986], [8.648, 1.075, 10.624], [6.164, 5.839, 7.891], [0.668, 5.709, 8.724], [8.117, 7.904, 7.272], [2.674, 4.79, 3.813], [8.722, 9.774, 5.021], [5.019, 0.122, 7.498], [0.487, 1.393, 10.725], [0.083, 0.174, 8.409], [4.97, 9.603, 0.395], [0.406, 0.209, 2.103], [0.005, 2.973, 2.323], [3.314, 9.816, 9.093], [7.534, 5.055, 2.755], [6.817, 2.317, 3.866], [4.863, 3.968, 4.943], [8.411, 5.905, 9.164], [6.029, 9.079, 5.901], [8.141, 8.544, 10.018], [2.721, 9.574, 1.886], [1.144, 9.321, 10.359], [3.683, 8.748, 5.492], [7.998, 10.516, 8.141], [3.377, 2.174, 6.068], [4.741, 8.408, 3.242], [9.75, 3.178, 8.674], [4.026, 1.926, 8.892], [1.766, 3.266, 9.331], [5.674, 0.048, 3.148], [5.581, 8.395, 8.41], [2.145, 6.467, 0.488], [6.195, 0.776, 9.733], [2.505, 4.8, 7.109], [1.349, 2.688, 4.665], [4.25, 2.264, 2.979], [0.163, 0.595, 4.927], [9.032, 2.235, 5.441], [9.454, 6.937, 4.31], [6.696, 1.628, 6.413], [9.547, 4.274, 3.97], [6.768, 6.478, 5.101], [2.847, 7.696, 7.991], [2.264, 10.288, 6.903], [2.335, 7.305, 3.248], [6.188, 1.823, 1.328], [8.743, 6.352, 1.06], [1.325, 2.109, 7.303], [7.298, 4.127, 5.738], [6.775, 3.062, 9.06], [9.187, 1.079, 3.033]], "Si": [[7.457, 2.556, 5.334], [5.752, 1.638, 2.873]], "Ti": [[4.285, 9.316, 7.297], [0.531, 7.086, 4.015], [5.846, 9.453, 1.94], [1.641, 6.485, 7.312], [5.292, 7.663, 4.889], [1.642, 10.61, 0.79], [7.674, 10.444, 9.997], [5.714, 1.902, 7.948], [0.338, 2.029, 8.899], [7.247, 2.532, 0.068], [1.647, 4.768, 10.534], [2.653, 5.7, 2.202], [10.344, 2.484, 4.17], [1.824, 0.952, 5.806], [8.559, 5.564, 5.054], [7.132, 7.236, 8.84], [8.431, 8.176, 1.134], [2.908, 3.204, 7.767], [5.629, 5.09, 6.156], [5.562, 4.708, 9.281], [10.001, 1.659, 1.311], [4.26, 0.363, 9.959], [9.739, 5.018, 8.384]]}}, "run_times": ["melt and quench on the learned potential PET-MAD-S 1.6 (with VASP's single points, to correct its pressure), 6 runs (98 to 102 atoms): 6,715 to 9,488 s each on 4 vCPUs (AMD EPYC).", "r²SCAN+rVV10 relaxation in VASP, 6 runs (98 to 102 atoms): 365 to 2,545 s each on 16 vCPUs (AMD EPYC, Intel Xeon).", "r²SCAN response to a field in VASP, 4 runs (98 to 102 atoms): 2,788 to 4,270 s each on 16 vCPUs (AMD EPYC).", "r²SCAN+rVV10 force constants in VASP, 4 runs (98 to 102 atoms): 871 to 1,372 s each on 16 vCPUs (AMD EPYC, Intel Xeon).", "r²SCAN+rVV10 elastic constants in VASP, 6 runs (98 to 102 atoms): 1,378 to 2,549 s each on 16 vCPUs (AMD EPYC, Intel Xeon).", "HSE06 levels in VASP, 4 runs (98 to 102 atoms): 191 to 382 s each on 16 vCPUs (AMD EPYC, Intel Xeon).", "r²SCAN optical spectrum in VASP, 4 runs (98 to 102 atoms): 1,052 to 1,675 s each on 16 vCPUs (AMD EPYC).", "r²SCAN response to a field in VASP (again, by damped steps, as the Born charges had missed their sum rule) (99 atoms): 6,082 s on 16 vCPUs (AMD EPYC)."]}